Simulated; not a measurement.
{"molecule": "Y(MeCp)2", "what": "How bis(methylcyclopentadienyl)yttrium ionises, takes up an electron and breaks into ions, in the gas", "formula": "C12H14Y", "ligands": {"MeCp": "methylcyclopentadienyl"}, "about": "Each species is calculated as one molecule in vacuum, in its lowest form found. Molecules are chosen to fill series, and some have never been made.", "series": ["The ions of M(MeCp)2, in the gas", "The ions of YX2, in the gas", "The ions of Y(MeCp)ₙ, in the gas", "Ions by the loss of MeCp from M(MeCp)2, in the gas", "Ions by the loss of X from YX2, in the gas", "Ions by the loss of MeCp from Y(MeCp)ₙ, in the gas"], "method": {"program": "PySCF 2.15.1, with density fitting. Our own code converges most of its orbitals, by direct minimisation, moves the atoms, and does some of its sums in a faster order.", "structures": "Relaxed in ωB97X-D3(BJ) and def2-TZVP (def2-SVP on C and H past 12 atoms), with core potentials beyond Kr, and with diffuse s and p functions for an anion. Differences of its forces gave the harmonic vibrations. Hirshfeld's charges and spins rest on spherical, spin-restricted Hartree–Fock atoms in their ground configurations, with fractional fillings.", "search": "A neutral's shapes, conformers and spins were searched with the learned potential OrbMol-v2, and then with DFT. Each ion was relaxed in its likely spins, first in def2-SVP, from the neutral's structure, from forms that the potential proposed and, with up to 8 atoms, from stretched and bent ones. It's the lowest form that any start reached, even if its bonds changed. Other isomers weren't searched for, and may lie lower.", "energies": "Differences of single points on those structures, with all electrons and scalar relativity (X2C), in x2c-TZVPPall with diffuse s, p and d functions (on H, x2c-TZVPall with a diffuse s). Each electronic state is the lowest found in ωB97X-D3(BJ), and the other methods start from it. Open shells are unrestricted, and so is a singlet where that was found to lower it. The main method is ωB97M-V, whose VV10 term is added after convergence, and B2GP-PLYP is a double hybrid. Each species has the spin that is lowest in ωB97M-V, unless all three other functionals put another lower. PBE0, and r²SCAN more so, tend to spread a hole or an extra electron too widely, which makes such ions too stable. An anion counts only if it holds its electron, in ωB97M-V and at its own structure, since the energy of one that doesn't depends on the basis.", "shared_terms": "Every method's value includes the same spin–orbit shift, from two-component X2C with Boettger's screening, in a split-valence basis, with 30% exact and 70% non-collinear Slater exchange, whose spin part is scaled where a transition metal's spin would otherwise change. In tests that scaling itself lowered a state by up to 0.14 eV (2% of an ionisation energy), and which states had it isn't recorded. The shift can also miss much of a degenerate level's lowering, which matters most in small radicals of heavy metals. Adiabatic values and thresholds are for 0 K, with the same unscaled zero-point energies. Vertical ones have none. An affinity is positive where the anion lies below the neutral.", "neutrals_whose_search_was_refined_in_PBE0-D3(BJ)_in_dft": ["Y(MeCp)2", "MeCp"]}, "checks_against_measurements": ["On 24 measured vertical ionisation energies of transition metals' compounds (d⁰ and d¹⁰ halides and oxides, metallocenes and two carbonyls), ωB97M-V is off by a mean of 0.22 eV (2.3%), which passes the limit of 5% that was set beforehand, as do its trends. It had no case like this one, so this counts as unchecked.", "On 23 measured adiabatic ionisation energies of transition metals' compounds (small oxides, carbonyls, Cp compounds and three monofluorides), ωB97M-V is off by a mean of 0.22 eV (2.9%), which passes the limit of 5% that was set beforehand, as do its trends. It had no case like this one, so this counts as unchecked.", "On 36 measured adiabatic electron affinities of transition metals' compounds (mostly oxides and carbonyls, with only two halides), ωB97M-V is off by a mean of 0.20 eV (9.8%), which passes the limit of 12% that was set beforehand, as do its trends. It had no case like this one, so this counts as unchecked.", "On 14 measured vertical detachment energies (two thirds of them of metal halides' closed-shell anions), ωB97M-V is off by a mean of 0.13 eV (2.7%), but that is too few to judge. It gave no value for 1 more. Its mean signed error is -2.0%, and its largest is 0.22 eV. Its differences between related molecules are 17% off, and 5 of the 5 that are clearly not zero have the right sign. The other methods' mean errors are PBE0-D3(BJ) 11.1% on 14, r²SCAN-D4 15.0% on 14, B2GP-PLYP-D3(BJ) 5.4% on 14, CCSD(T) 1.2% on 14.", "On 16 measured thresholds of dissociative ionisation (of halomethanes, three hydrides and three carbonyls), ωB97M-V is off by a mean of 0.25 eV (2.1%), which passes the limit of 3% that was set beforehand, as do its trends. It had no case like this one, so this counts as unchecked.", "Vertical affinities and the other thresholds have no check of their own."], "check_of_the_search": "120 of these molecules, of up to 25 atoms, were drawn at random and calculated again from other starts, with twice the search. Of 63 main-group ones, 59 kept their ionisation energies and adiabatic affinity within 0.05 eV (about 0.5% of an ionisation energy), and in 1 a value changed by over 0.2 eV or only one search found the ion. Of 57 with a transition metal, 54 kept their ionisation energies and adiabatic affinity within 0.05 eV (about 0.5% of an ionisation energy), and in none a value changed by over 0.2 eV or only one search found the ion.", "check_in_a_second_code": "Psi4 1.11 repeated ωB97M-V's single points for 56 small molecules drawn at random, from its own first guess and with no search for the electronic state. Of 99 adiabatic ionisation energies and affinities, 88 agree within 0.02 eV (about 0.2% of an ionisation energy, or 1% of an affinity), and 9 differ by over 0.1 eV. In 8 of those Psi4's total energies are the higher, as they would be if it stopped in a higher state. The median difference is 0.3 meV. ", "doubts": ["Some of these results are doubtful; see the notes after them."], "ionisation": {"vertical_ionisation_energy": {"eV": {"ωB97M-V": 4.58, "PBE0-D3(BJ)": 4.62, "r²SCAN-D4": 4.68, "B2GP-PLYP-D3(BJ)": 4.61}, "agreement": "They agree on its sign, and span 0.10 eV (2% of ωB97M-V's).", "of_which_eV": {"spin–orbit": 0.0}}, "adiabatic_ionisation_energy": {"eV": {"ωB97M-V": 4.56, "PBE0-D3(BJ)": 4.58, "r²SCAN-D4": 4.65, "B2GP-PLYP-D3(BJ)": 4.59}, "agreement": "They agree on its sign, and span 0.09 eV (2% of ωB97M-V's).", "of_which_eV": {"zero-point": 0.02, "spin–orbit": 0.0}}, "the_ion's_relaxation_from_the_neutral's_structure_in_ωB97M-V_eV": -0.04, "the_orbital_that_is_emptied_in_ωB97M-V": {"percent_on": {"Y 5s": 50, "Y 4d": 34, "C 2p": 5, "beyond the free atoms' filled and partly filled shells": 11}, "rms_radius_Å": 2.1, "without_that_electron_it_is_a": "singlet"}}, "attachment": {"vertical_electron_affinity": {"eV": {"ωB97M-V": 0.14, "PBE0-D3(BJ)": 0.27, "r²SCAN-D4": 0.35, "B2GP-PLYP-D3(BJ)": 0.17}, "agreement": "They agree on its sign, and span 0.21 eV (150% of ωB97M-V's).", "of_which_eV": {"spin–orbit": 0.01}}, "adiabatic_electron_affinity": {"eV": {"ωB97M-V": 0.28, "PBE0-D3(BJ)": 0.35, "r²SCAN-D4": 0.43, "B2GP-PLYP-D3(BJ)": 0.29}, "agreement": "They agree on its sign, and span 0.15 eV (54% of ωB97M-V's).", "of_which_eV": {"zero-point": 0.05, "spin–orbit": 0.01}}, "anion's_vertical_detachment_energy": {"eV": {"ωB97M-V": 0.29, "PBE0-D3(BJ)": 0.37, "r²SCAN-D4": 0.45, "B2GP-PLYP-D3(BJ)": 0.29}, "agreement": "They agree on its sign, and span 0.16 eV (55% of ωB97M-V's).", "of_which_eV": {"spin–orbit": 0.01}}, "the_ion's_relaxation_from_the_neutral's_structure_in_ωB97M-V_eV": -0.09, "the_extra_electron's_orbital_in_the_relaxed_anion_in_ωB97M-V": {"percent_on": {"Y 5s": 51, "Y 4d": 20, "beyond the free atoms' filled and partly filled shells": 24}, "rms_radius_Å": 3.1, "note": "One of the two states is a broken-symmetry singlet, which can make this orbital too local.", "without_that_electron_it_is_a": "doublet"}}, "breaking": {"a_threshold_is": "The least energy that an electron has to bring, for two parts at rest in their lowest forms. An ion can appear later than that, since no barrier or rate of breaking is calculated, and attachment happens only at the molecule's resonances, which aren't calculated either. A negative threshold means that the step gives out energy. To break a bond into neutrals or an ion pair, an electron usually has to excite the molecule first, which can take several eV more than the energy given. Only the breaks that are listed were calculated, and another, such as one within a ligand or the loss of H2 or HX, may need less.", "breaks": [{"parts": [{"species": "Y(MeCp)", "name": "(methylcyclopentadienyl)yttrium", "spins": {"Y(MeCp)": "singlet", "Y(MeCp)⁺": "doublet", "Y(MeCp)⁻": "doublet"}, "in_ωB97M-V_eV": {"adiabatic ionisation energy": 5.48, "adiabatic electron affinity": 0.3}}, {"species": "MeCp", "name": "methylcyclopentadienyl radical", "spins": {"MeCp": "doublet", "MeCp⁺": "triplet", "MeCp⁻": "singlet"}, "in_ωB97M-V_eV": {"adiabatic ionisation energy": 8.0, "adiabatic electron affinity": 1.6}}], "thresholds": [{"bond dissociation energy at 0 K": "Y(MeCp)2 → Y(MeCp) + MeCp", "eV": {"ωB97M-V": 4.03, "PBE0-D3(BJ)": 4.18, "r²SCAN-D4": 4.33, "B2GP-PLYP-D3(BJ)": 4.19}, "agreement": "They agree on its sign, and span 0.30 eV (7% of ωB97M-V's).", "of_which_eV": {"zero-point": -0.12, "spin–orbit": 0.0}}, {"dissociative ionisation": "e⁻ + Y(MeCp)2 → Y(MeCp)⁺ + MeCp + 2 e⁻", "eV": {"ωB97M-V": 9.51, "PBE0-D3(BJ)": 9.4, "r²SCAN-D4": 9.34, "B2GP-PLYP-D3(BJ)": 9.6}, "agreement": "They agree on its sign, and span 0.26 eV (3% of ωB97M-V's).", "of_which_eV": {"zero-point": -0.12, "spin–orbit": 0.0}, "dissociation_energy_of_Y(MeCp)2⁺_into_these_in_ωB97M-V_eV": 4.95}, {"dissociative ionisation": "e⁻ + Y(MeCp)2 → Y(MeCp) + MeCp⁺ + 2 e⁻", "eV": {"ωB97M-V": 12.03, "PBE0-D3(BJ)": 12.08, "r²SCAN-D4": 12.18, "B2GP-PLYP-D3(BJ)": 12.07}, "agreement": "They agree on its sign, and span 0.15 eV (1% of ωB97M-V's).", "of_which_eV": {"zero-point": -0.09, "spin–orbit": 0.0}, "dissociation_energy_of_Y(MeCp)2⁺_into_these_in_ωB97M-V_eV": 7.47}, {"dissociative attachment": "e⁻ + Y(MeCp)2 → Y(MeCp)⁻ + MeCp", "eV": {"ωB97M-V": 3.73, "PBE0-D3(BJ)": 3.59, "r²SCAN-D4": 3.44, "B2GP-PLYP-D3(BJ)": 3.91}, "agreement": "They agree on its sign, and span 0.47 eV (13% of ωB97M-V's).", "of_which_eV": {"zero-point": -0.19, "spin–orbit": -0.01}, "dissociation_energy_of_Y(MeCp)2⁻_into_these_in_ωB97M-V_eV": 4.01}, {"dissociative attachment": "e⁻ + Y(MeCp)2 → Y(MeCp) + MeCp⁻", "eV": {"ωB97M-V": 2.43, "PBE0-D3(BJ)": 2.63, "r²SCAN-D4": 2.83, "B2GP-PLYP-D3(BJ)": 2.54}, "agreement": "They agree on its sign, and span 0.40 eV (16% of ωB97M-V's).", "of_which_eV": {"zero-point": -0.14, "spin–orbit": 0.0}, "dissociation_energy_of_Y(MeCp)2⁻_into_these_in_ωB97M-V_eV": 2.71}, {"ion pair": "e⁻ + Y(MeCp)2 → Y(MeCp)⁺ + MeCp⁻ + e⁻", "eV": {"ωB97M-V": 7.91, "PBE0-D3(BJ)": 7.86, "r²SCAN-D4": 7.84, "B2GP-PLYP-D3(BJ)": 7.95}, "agreement": "They agree on its sign, and span 0.11 eV (1% of ωB97M-V's).", "of_which_eV": {"zero-point": -0.14, "spin–orbit": 0.0}}]}], "notes": ["In ωB97M-V the lowest dissociative ionisation here is e⁻ + Y(MeCp)2 → Y(MeCp)⁺ + MeCp + 2 e⁻, at 9.51 eV. It's the lowest in the other methods too.", "In ωB97M-V the lowest dissociative attachment here is e⁻ + Y(MeCp)2 → Y(MeCp) + MeCp⁻, at 2.43 eV. It's the lowest in the other methods too."]}, "structures": [{"species": "Y(MeCp)2", "spin": "doublet", "⟨S²⟩_in_ωB97M-V": 0.75, "in_ωB97X-D3(BJ)": {"parts": [{"part": "Y", "count": 1, "Hirshfeld_charge_e": 0.32, "Hirshfeld_spin": 0.83}, {"part": "MeCp", "count": 2, "distances_Å": {"Y–C": [2.607, 2.609, 2.609, 2.611, 2.626]}, "Hirshfeld_charge_e": -0.16, "Hirshfeld_spin": 0.08}], "angles_degrees": {"MeCp–Y–MeCp": [138]}, "zero_point_energy_eV": 6.111, "atoms_Å": "Y 0.000 0.000 0.000; C 1.797 -1.872 0.251; C 0.563 -2.562 0.124; C -0.067 -3.464 1.151; C 0.080 -2.323 -1.189; C 1.019 -1.505 -1.872; C 2.083 -1.226 -0.981; H 2.432 -1.868 1.139; H 0.259 -4.507 1.002; H -1.166 -3.449 1.085; H 0.217 -3.174 2.174; H -0.840 -2.733 -1.609; H 0.936 -1.158 -2.903; H 2.971 -0.633 -1.203; C 0.134 1.630 2.035; C 0.129 0.329 2.602; C 1.229 -0.285 3.426; C -1.142 -0.243 2.331; C -1.922 0.705 1.617; C -1.131 1.864 1.433; H 0.961 2.340 2.088; H 1.133 0.015 4.483; H 1.195 -1.384 3.392; H 2.223 0.038 3.080; H -1.470 -1.235 2.648; H -2.951 0.566 1.282; H -1.440 2.778 0.924"}}, {"species": "Y(MeCp)2⁺", "spin": "singlet", "starts_relaxed": {"by the learned potential": 26, "by DFT": 3}, "in_ωB97X-D3(BJ)": {"parts": [{"part": "Y", "count": 1, "Hirshfeld_charge_e": 0.85}, {"part": "MeCp", "count": 1, "distances_Å": {"Y–C": [2.534, 2.547, 2.548, 2.549, 2.563]}, "Hirshfeld_charge_e": 0.07}, {"part": "MeCp", "count": 1, "distances_Å": {"Y–C": [2.524, 2.532, 2.551, 2.554, 2.555]}, "Hirshfeld_charge_e": 0.08}], "angles_degrees": {"MeCp–Y–MeCp": [138]}, "zero_point_energy_eV": 6.13, "atoms_Å": "Y 0.000 0.000 0.000; C 1.441 -1.631 -1.323; C 0.542 -1.065 -2.267; C -0.465 -1.812 -3.098; C 0.855 0.322 -2.364; C 1.961 0.597 -1.512; C 2.321 -0.609 -0.861; H 1.485 -2.688 -1.048; H -0.007 -2.105 -4.056; H -0.801 -2.732 -2.599; H -1.345 -1.195 -3.330; H 0.368 1.034 -3.034; H 2.463 1.562 -1.403; H 3.156 -0.744 -0.170; C -2.035 0.615 1.411; C -2.178 1.324 0.184; C -2.187 2.820 0.012; C -2.352 0.357 -0.843; C -2.338 -0.940 -0.252; C -2.148 -0.779 1.142; H -1.925 1.071 2.399; H -1.823 3.121 -0.982; H -1.581 3.327 0.779; H -3.216 3.202 0.110; H -2.514 0.578 -1.899; H -2.486 -1.885 -0.778; H -2.124 -1.580 1.884"}}, {"species": "Y(MeCp)2⁻", "spin": "singlet", "⟨S²⟩_in_ωB97M-V": 0.19, "spins_relaxed": ["singlet", "triplet"], "electronic_energies_of_other_low_spins_over_this_one_eV": {"triplet": {"ωB97M-V": 0.23, "PBE0-D3(BJ)": 0.03, "r²SCAN-D4": 0.01, "B2GP-PLYP-D3(BJ)": 0.11}}, "starts_relaxed": {"by the learned potential": 44, "by DFT": 6}, "in_ωB97X-D3(BJ)": {"parts": [{"part": "Y", "count": 1, "Hirshfeld_charge_e": -0.06, "Hirshfeld_spin": 0.0}, {"part": "MeCp", "count": 1, "distances_Å": {"Y–C": [2.654, 2.657, 2.657, 2.657, 2.658]}, "Hirshfeld_charge_e": -0.47, "Hirshfeld_spin": -0.02}, {"part": "MeCp", "count": 1, "distances_Å": {"Y–C": [2.655, 2.656, 2.657, 2.657, 2.659]}, "Hirshfeld_charge_e": -0.47, "Hirshfeld_spin": 0.01}], "angles_degrees": {"MeCp–Y–MeCp": [129]}, "zero_point_energy_eV": 6.06, "atoms_Å": "Y 0.000 0.000 0.000; C 2.145 -1.460 0.576; C 1.126 -2.393 0.255; C 0.504 -3.398 1.188; C 0.844 -2.251 -1.131; C 1.677 -1.231 -1.653; C 2.480 -0.735 -0.596; H 2.585 -1.321 1.565; H 1.012 -4.377 1.121; H -0.560 -3.555 0.949; H 0.565 -3.063 2.235; H 0.100 -2.822 -1.686; H 1.669 -0.856 -2.677; H 3.215 0.068 -0.668; C -0.504 2.015 1.658; C 0.557 1.283 2.257; C 1.959 1.782 2.490; C 0.029 0.028 2.656; C -1.340 -0.023 2.293; C -1.669 1.210 1.679; H -0.420 3.017 1.236; H 2.030 2.355 3.432; H 2.676 0.949 2.553; H 2.284 2.441 1.669; H 0.593 -0.765 3.151; H -2.016 -0.866 2.445; H -2.638 1.473 1.253"}}], "notes_on_the_results": {"doubts": ["In ωB97M-V, Y(MeCp)2⁻ is a mixture of spins (⟨S²⟩ is 0.19, against 0.00 for a pure singlet), and no energy is corrected for that.", "The methods disagree on the spin of Y(MeCp): the triplet is lower in r²SCAN-D4, by up to 0.20 eV. The relaxed Y(MeCp) is taken as the singlet in every method.", "In the reference determinant of B2GP-PLYP-D3(BJ), Y(MeCp)⁻ is a mixture of spins (⟨S²⟩ is 0.90, against 0.75 for a pure doublet), which makes B2GP-PLYP-D3(BJ) less sure.", "The methods disagree on the spin of MeCp⁺: the singlet is lower in ωB97M-V, by up to 0.04 eV. The relaxed MeCp⁺ is taken as the triplet in every method.", "In ωB97M-V, Y(MeCp)2⁻ at the neutral's structure is a mixture of spins (⟨S²⟩ is 0.45, against 0.00 for a pure singlet), and no energy is corrected for that."]}, "run_times": ["ωB97X-D3(BJ) relaxations of a neutral species, with its vibrations, and its single points in four functionals and with spin–orbit coupling, and its ions at that structure, its Hartree–Fock orbitals and its dipole in small fields, in PySCF (27 atoms): 3,098 s on 16 vCPUs (AMD EPYC).", "search over the ions' shapes, conformers and spins, with the learned potential OrbMol-v2, 3 runs (13 to 27 atoms): 30 to 323 s each on 4 vCPUs (AMD EPYC).", "ωB97X-D3(BJ) relaxations of a cation, with its vibrations, and its single points in four functionals and with spin–orbit coupling, in PySCF (27 atoms): 1,946 s on 16 vCPUs (AMD EPYC).", "ωB97X-D3(BJ) relaxations of an anion, with its vibrations, and its single points in four functionals and with spin–orbit coupling, in PySCF (27 atoms): 6,489 s on 16 vCPUs (AMD EPYC).", "search over shapes, conformers and spins, with the learned potential OrbMol-v2 (14 atoms): 46 s on 4 vCPUs (AMD EPYC).", "ωB97X-D3(BJ) relaxations of a neutral species, with its vibrations, and its single points in four functionals and with spin–orbit coupling, and its ions at that structure, its Hartree–Fock orbitals and its dipole in small fields, in PySCF (14 atoms): 808 s on 8 vCPUs (AMD EPYC).", "ωB97X-D3(BJ) relaxations of a cation, with its vibrations, and its single points in four functionals and with spin–orbit coupling, in PySCF (14 atoms): 511 s on 8 vCPUs (AMD EPYC).", "ωB97X-D3(BJ) relaxations of an anion, with its vibrations, and its single points in four functionals and with spin–orbit coupling, in PySCF (14 atoms): 849 s on 8 vCPUs (AMD EPYC).", "ωB97X-D3(BJ) relaxations of a neutral species, with its vibrations, and its single points in four functionals and with spin–orbit coupling, and its ions at that structure, its Hartree–Fock orbitals and its dipole in small fields, in PySCF (13 atoms): 669 s on 4 vCPUs (AMD EPYC).", "ωB97X-D3(BJ) relaxations of a cation, with its vibrations, and its single points in four functionals and with spin–orbit coupling, in PySCF (13 atoms): 481 s on 4 vCPUs (AMD EPYC).", "ωB97X-D3(BJ) relaxations of an anion, with its vibrations, and its single points in four functionals and with spin–orbit coupling, in PySCF (13 atoms): 534 s on 4 vCPUs (AMD EPYC).", "a repeat of two charges' ωB97M-V single points, for the orbital between them, in PySCF, 2 runs (27 atoms): 648 to 752 s each on 16 vCPUs (Intel Xeon)."]}